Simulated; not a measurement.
{"formula": "BaAu", "space_group": "Pnma", "property": "surface energy and work function", "of": {"face": "(1 0 0)", "termination": "Au, with Ba at 1.23 Å beneath it as cut"}, "method": {"name": "r²SCAN on a slab", "program": "dft", "known_error": "In our r²SCAN tests, work functions were 0.2 eV too low on average and up to 0.7 (37 faces of 16 crystals), and five elements' mean surface energies within 21% of measurement; compounds' are untested."}, "notes": ["The surface stress is rough: in our test on one face of a metal, it went from 0.8 to 1.9 N/m with the mesh and the thickness.", "The cut breaks 18.7 Ba–Au (3.43 to 3.44 Å) and 6.2 Au–Au (3.13 Å) bonds per nm², for the two new faces together.", "The slab is bare and stoichiometric. A learned potential (PET-OMat) chose its cut and starting positions, from which r²SCAN relaxed it. A reconstruction may have been missed, and no other thickness was tried.", "The values leave out spin–orbit coupling."], "structure": {"cell": {"a": 8.364, "b": 5.002, "c": 6.403}, "sites": [["Ba", "4c", 0.1857, 0.25, 0.14], ["Au", "4c", 0.0381, 0.25, 0.6378]], "relaxed_in": "r²SCAN", "starting_structure": "a measured one from the Crystallography Open Database", "slab": {"atoms": 16, "thickness_A": 16.7, "surface_cell": {"a": 5.0, "b": 6.4, "gamma": 90.0}}}, "values": {"surface_energy_J_per_m2": 0.58, "work_function_eV": 3.02, "tensile_surface_stress_averaged_over_directions_N_per_m": -0.1, "outer_atoms_move_out_from_slab_middle_A": {"Au": -0.37}}, "ground_state": {"method": "r²SCAN", "program": "dft", "energy_above_hull_meV_per_atom": 0, "magnetic_order": "none"}, "notes_on_the_results": {"notes": ["Another cut of this face gives 0.6 J/m²."]}, "run_times": {"this_property": ["The learned potential PET-OMat, first guess at the structure, which DFT may not use (8 atoms): 14 s on 4 vCPUs (AMD EPYC).", "The learned potential PET-OMat, screening and relaxations of candidate slabs, 3 runs (at most 112 atoms): from 28 s (1 face) to 2.0 min (13 faces) on 16 vCPUs (AMD EPYC), summing to 3.0 min.", "r²SCAN relaxation in a fixed cell, 4 runs (cell with vacuum): from 27 s (16 atoms, 48 k-points, 3 steps) to 52 s (16 atoms, 48 k-points, 4 steps) on 16 vCPUs (AMD EPYC), summing to 2.6 min.", "r²SCAN single point, 7 runs: from 15 s (8 atoms, 847 k-points) to 52 s (16 atoms, 99 k-points, cell with vacuum) on 16 vCPUs (AMD EPYC), summing to 3.2 min.", "Together these used 2.4 vCPU-hours.", "These runs were for 4 cuts of its faces together."]}}